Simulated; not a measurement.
{"formula": "Ba2HfZrN4", "space_group": "P4mm", "property": "band gap", "method": {"name": "HSE06, without phonons or spin–orbit coupling, but for the values that name the coupling", "program": "dft", "known_error": "In our tests on 150 semiconductors to which it gave 1 to 4 eV, HSE06 missed the measured gap by 0.3 eV on average, and was up to about 1 eV too narrow in ionic ones."}, "notes": ["The change that spin–orbit coupling makes to the gap is from HSE06 made self-consistent with it.", "In our tests on 16 gaps under 4 eV, HSE06 with the coupling was 0.2 eV narrower than measured on average, and it can be 1 eV narrower in an ionic crystal."], "structure": {"cell": {"a": 4.15, "c": 8.404}, "sites": [["Ba", "1a", 0, 0, 0], ["Ba", "1b", 0.5, 0.5, 0.3034], ["Hf", "1a", 0, 0, 0.5603], ["Zr", "1b", 0.5, 0.5, 0.7336], ["N", "1a", 0, 0, 0.3248], ["N", "1b", 0.5, 0.5, 0.9701], ["N", "2c", 0.5, 0, 0.6427]], "relaxed_in": "r²SCAN", "starting_structure": "a calculated one from the Open Quantum Materials Database"}, "values": {"band_gap_eV": 2.18, "gap_type": "direct", "valence_top_at": "Z", "conduction_bottom_at": "Z", "least_direct_gap_eV": 2.18, "band_gap_with_spin_orbit_eV": 2.1, "least_direct_gap_with_spin_orbit_eV": 2.1}, "ground_state": {"method": "r²SCAN", "program": "dft", "energy_above_hull_meV_per_atom": 0, "band_gap_eV": 1.57, "band_gap_with_spin_orbit_eV": 1.5, "magnetic_order": "none"}, "notes_on_the_results": {"notes": ["The conduction bands are as low at Γ, to within 0.01 eV."]}, "run_times": {"this_property": ["HSE06 single point with band energies (8 atoms, 64 k-points, bands at 1 k-point): 17 s on 16 vCPUs (AMD EPYC).", "HSE06 single point (8 atoms, 32 k-points): 11 s on 16 vCPUs (AMD EPYC).", "HSE06+SOC single point (8 atoms, 32 k-points): 49 s on 16 vCPUs (AMD EPYC).", "Together these used 21 vCPU-minutes."]}}